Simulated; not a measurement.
{"formula": "La3RhAu2", "space_group": "C2/m", "property": "optical response and colour of a metal", "method": {"name": "r²SCAN", "program": "dft", "known_error": "In our tests on 21 metals, its reflectance near 633 nm missed the measured one by 4 percentage points in the median, but by 19 to 28 in copper, TiN and AuAl₂, and in an earlier test by 38 in VN."}, "notes": ["The spectrum is that of independent particles, without local fields or spin–orbit coupling. The free electrons' damping isn't calculated, but taken as 0.1 eV. The transitions between bands are smeared by 0.1 eV, and their lifetimes, which would smooth peaks and dips, are left out.", "A reflectance is a flat surface's at normal incidence, and the colour is that of its mirror reflection in daylight. They and ε are means over polarisations. The film is free-standing and has that mean ε, and the sunlight is AM1.5G. The sphere is far smaller than the wavelength, and a value for a range is a mean over photon energy. The dip is the lowest clear local minimum from 390 to 750 nm, and its place is only rough.", "r²SCAN puts the filled d bands of Au too high, so any transitions from them begin too low, in a true metal by some tenths of an eV. r²SCAN misplaces the f levels of La, so the transitions from or to them are unreliable.", "The lowest plasmon is taken as the first energy at which ε₁ rises through zero with an ε₂ under 2, or under 5 if that zero is sharp. The strongest peak of energy loss can lie far higher. Over 8 eV ε₁ often grazes zero, so the plasmon can be many eV wide, and another zero could have counted. Its energy hasn't been tested against measurement."], "structure": {"cell": {"a": 7.464, "b": 12.804, "c": 7.548, "beta": 108.87}, "sites": [["La", "4i", 0.2811, 0, 0.7792], ["La", "8j", 0.2444, 0.323, 0.7647], ["Rh", "4g", 0, 0.331, 0], ["Au", "2a", 0, 0, 0], ["Au", "2d", 0, 0.5, 0.5], ["Au", "4h", 0, 0.1534, 0.5]], "relaxed_in": "r²SCAN", "starting_structure": "a calculated one from the Alexandria database"}, "values": {"unscreened_plasma_energy_of_free_electrons_eV": 3.35, "least_unscreened_plasma_energy_over_polarisations_eV": 3.29, "polarisation_of_plasmon_and_onset": "none, as they are those of the mean ε", "lowest_plasmon_eV": 11.23, "interband_onset_eV": null, "reflectance_percent": {"450 nm": 41, "550 nm": 57, "633 nm": 75, "650 nm": 74}, "permittivity_at_633_nm": {"ε1": -15, "ε2": 13}, "dip_in_reflectance": {"wavelength_nm": 480, "reflectance_percent": 39}, "interband_ε2": {"0.5 eV": 44, "0.75 eV": 33, "1 eV": 35, "1.25 eV": 38, "1.5 eV": 37, "2 eV": 11, "3 eV": 12, "5 eV": 7.1}, "plasmonic_quality_−ε1/ε2_at_633_nm": 1.2, "colour_CIELAB": {"L*": 81, "a*": 12, "b*": 19, "C*": 23}, "sunlight_absorbed_by_an_opaque_piece_percent": 39, "daylight_through_a_10_nm_film_percent": 44, "width_of_hyperbolic_range_eV": 0.0, "absorption_of_a_small_sphere_in_water_um2_per_um3": {"400 to 700 nm": 23, "700 to 1350 nm": 3.8}, "mean_interband_ε2_from_800_to_2500_nm": 36}, "ground_state": {"method": "r²SCAN", "program": "dft", "energy_above_hull_meV_per_atom": 46, "magnetic_order": "none"}, "notes_on_the_results": {"notes": ["The free electrons' plasma energy is 3.35 eV (3.5 nearly perpendicular to the ab plane, 3.3 along b and 3.3 at 7° from a). The mean ε₁ first rises through zero at 0.80 eV, but with an ε₂ of 35 that is too damped to count as a plasmon. The lowest zero that is sharp, or has little loss, is the plasmon at 11.23 eV.", "Up to 8 eV, the mean ε₂ of the transitions between bands has local peaks of 13 at 3.2 eV and 7.6 at 4.8 eV. It is already over 1 at 0.3 eV, the lowest energy that is looked at, so no onset is given. A clear window, in which it stays under 1 just above the plasmon, is looked for only where the plasmon lies under 5 eV.", "At 633 nm, depending on the polarisation, the reflectance runs from 73 to 77%, a contrast of 3 points by the unrounded values.", "Between 0.5 and 5 eV, a small sphere of it in water absorbs with its most prominent peak at 4.01 eV, where its cross-section for each volume is 72 μm² per μm³ and ε is −1.9 + 5.3i for the polarisation that absorbs most. The sphere's plasmon needs ε₁ near −3.5 and a small ε₂.", "From 4.18 eV to 4.39 eV, ε₁ is negative for one polarisation and positive for another, and that is the widest of several such stretches. But to count as hyperbolic it has to be larger in size than ε₂ in both, and no such range is 0.05 eV wide. Within that stretch it comes nearest at 4.27 eV, where ε is −0.68 + 5.2i along b and 0.76 + 5.4i at 35° from a."]}, "run_times": {"this_property": ["r²SCAN single point with independent-particle optics (12 atoms, 192 k-points, 96-point k-mesh for the optics, 265 bands, k·p interpolation between the k-points): 2.0 min on 16 vCPUs (AMD EPYC)."]}}